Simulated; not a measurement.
{"formula": "LiTlSnF4", "space_group": "P2_1/m", "property": "refractive index and optical absorption", "method": {"name": "r²SCAN by independent particles, moved to HSE06's gap, without excitons, local fields, phonons or spin–orbit coupling", "program": "dft", "known_error": "In our tests on 54 crystals with direct gaps over 1.2 eV, it missed the refractive index measured below the gap by 3% on average, while Abbe numbers were about a quarter too high, and absorption near the edge was often only half the measured."}, "notes": ["If p, d or f levels of Tl form a band edge, spin–orbit coupling mixes them, which can shrink the spread between polarisations.", "The onsets share the error of HSE06's gap. In our tests on 150 semiconductors to which it gave 1 to 4 eV, HSE06 missed the measured gap by 0.3 eV on average, and was up to about 1 eV too narrow in ionic ones.", "In our tests on five halides of Tl or Pb, HSE06's gap with the coupling was 0.4 to 1.0 eV narrower than the measured one.", "Coordinates of k are in the reciprocal axes of the conventional cell.", "The remaining notes are on the crystal's structure and ground state.", "Without spin–orbit coupling, the gap in r²SCAN of a halide of Tl or Pb is typically about 10% too narrow."], "structure": {"cell": {"a": 6.026, "b": 5.78, "c": 7.032, "beta": 103.86}, "sites": [["Li", "2e", 0.0002, 0.25, 0.2733], ["Tl", "2e", 0.3009, 0.25, 0.9333], ["Sn", "2e", 0.7047, 0.25, 0.5746], ["F", "2e", 0.036, 0.25, 0.5431], ["F", "2e", 0.6917, 0.25, 0.2316], ["F", "4f", 0.1493, 0.5038, 0.2063]], "relaxed_in": "r²SCAN", "starting_structure": "a calculated one from the Alexandria database"}, "values": {"refractive_index_at_long_wavelengths": 1.84, "electronic_permittivity": 3.37, "refractive_index_at_589_nm": 1.9, "refractive_index_at_589_nm_by_polarisation": {"at 31° from a": 1.82, "at 18° from c": 1.89, "along b": 2.0}, "birefringence_at_long_wavelengths": 0.12, "birefringence_at_589_nm": 0.177, "abbe_number": 16, "onset_of_direct_absorption_at_1_per_μm_eV": 3.85, "onset_above_band_gap_eV": 0.11, "onset_of_direct_absorption_at_10_per_μm_eV": 3.88, "direct_absorption_at_589_nm_per_μm": 0, "efficiency_of_an_ideal_solar_cell_0.5_μm_thick_by_direct_absorption_percent": 0.2}, "ground_state": {"method": "r²SCAN", "program": "dft", "energy_above_hull_meV_per_atom": 64, "magnetic_order": "none"}, "notes_on_the_results": {"notes": ["Every transition is moved up by 0.60 eV, which makes the least direct gap 3.85 eV, as in HSE06. The band gap in HSE06 is 3.74 eV, and without phonons nothing is absorbed between the two.", "The transition across r²SCAN's least direct gap, at the zone-boundary point k = (0.5, 0, −0.5), is allowed: its Kane energy 2|p|²/m is 2.40 eV, as a mean over polarisations.", "Some polarisation reaches 1 per μm at 3.85 eV, and at 4.68 eV all of them do, a spread of 0.83 eV. The first polarisation lies along b and the last perpendicular to the bc plane, 90° apart.", "Up to 11 eV, the mean ε₂, smoothed by 0.1 eV, has peaks of 3.0 at 4.1 eV, 4.1 at 5.8 eV and 2.8 at 8.2 eV."]}, "run_times": {"this_property": ["HSE06 single point with band energies (14 atoms, 24 k-points, bands at 6 k-points): 23 s on 16 vCPUs (Intel Xeon).", "r²SCAN single point with independent-particle optics (14 atoms, 72 k-points, 36-point k-mesh for the optics, 107 bands, k·p interpolation between the k-points): 60 s on 4 vCPUs (Intel Xeon).", "r²SCAN single point with independent-particle optics (14 atoms, 72 k-points, 1 k-point for the optics, 25 empty bands): 28 s on 4 vCPUs (Intel Xeon).", "Together these used 12 vCPU-minutes."]}}